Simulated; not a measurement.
{"material": "amorphous SiO₂/largely crystalline HfO₂ with an oxide layer of 75% Zr and 25% Nb", "family": "dipole layers between amorphous silica and largely crystalline hafnia", "design": {"dopant": "Nb", "codopant": "Zr", "share": 75}, "added_cations_1e14_per_cm2": {"Nb": 1.81, "Zr": 5.44}, "method": "Learned potentials made this structure. NEP89 quenched the two films, and PET-MAD relaxed them, and then, with every mass set to 25 u, melted the middle of the stack at 5000 K, held it at 3200 K for 4.5 ps, cooled it to 1400 K in 9 ps and then to 100 K, and relaxed it. r²SCAN at 500 eV (PAW, Γ point, dipole correction) then relaxed it for up to 12 steps, towards 0.12 eV/Å. Atoms tagged 0 stayed where the potentials put them, and those tagged 2 moved as one body. The undoped stacks' and crystalline oxides' values were calculated beforehand in the DFT code, with the same PAW files. A threshold shift is the vacuum step of a blank, which is the same stack with a layer of HfO₂, less this stack's.", "check_against_measurements": "This method missed its check: for six elements, differences between mean shifts were 0.32 V off, where 0.25 was allowed and predicting no change gives 0.44. That supports a large change's direction, and not its size. The other quantities are unchecked. No measured shift was compared for Nb. No measured shift was compared for Zr.", "limits": "There is no silicon channel, gate metal or fixed charge, and the layer was put at the interface by hand. The potentials have no explicit long-range electrostatics. PET-MAD's energies favour large dipoles more than r²SCAN's do, so it probably exaggerates differences between layers. The slab's free faces can set its gap. The melt's height is fixed by an assumed volume for each oxide, which the added thickness mostly repeats.", "note": "This is one small glass. Its step scatters from glass to glass by 0.6 to 1.2 V, depending on the layer, so only the mean of many is a prediction. A state's shares are as the DFT code divides it among the atoms, and another division would give other shares.", "zero_of_the_shifts": "The blank only adds HfO₂ to HfO₂, which should shift nothing, yet its vacuum step lies 0.26 ± 0.05 V from that of the stack with no layer, for an unknown cause. So the zero of these shifts is unsure by about that much, and those from the blank were mostly more negative than the measured ones. This layer's mean shift is negative from the blank and positive from the stack with no layer, so the calculation doesn't show which way it moves a threshold.", "threshold_shift_of_all_cells_V": {"mean": -0.087, "standard_error": 0.065, "cells": 128, "mean_from_the_stack_with_no_layer": 0.178}, "r2SCAN": {"vacuum_step_hafnia_less_silica_eV": -2.524, "slab_gap_eV": 3.59, "highest_filled_state_shares": {"O": 0.95, "Si": 0.03, "Hf": 0.01, "Zr": 0.0, "Nb": 0.0}, "lowest_empty_state_shares": {"O": 0.33, "Si": 0.0, "Hf": 0.05, "Zr": 0.06, "Nb": 0.57}, "threshold_shift_V": 0.88, "largest_force_left_eV_per_angstrom": 0.067, "dopants": {"Nb": {"effective_coordination_number": 5.4, "oxygen_bond_angstrom": 1.963, "share_of_its_oxygens_on_Si": 0.42, "share_of_its_oxygens_on_Hf": 0.58}, "Zr": {"effective_coordination_number": 5.32, "oxygen_bond_angstrom": 2.078, "share_of_its_oxygens_on_Si": 0.33, "share_of_its_oxygens_on_Hf": 0.59}}, "Si_O_Si_bridges": 41, "oxygens_on_one_Si": 14, "O_O_bonds": 0}, "structure_from_the_learned_potentials": {"cell_angstrom": [10.5, 10.5, 29.0], "elements": "O Si Si O O Si Si O O Si O O Si O O O O O Si O O O O O O O O O Si O O Si O O O Si Si O O O Si O O O Si O O Si O O Si Si Si O Si O O O O Si O O Si Si Si O Si Si O O O O O O Hf O Hf Hf O O O O Hf Hf O Hf O O O O O O Hf Hf O O Hf Hf O O Hf O O Hf Hf O O O O Hf Hf O O Hf O O Hf O O O O O Hf O O Hf O Hf O Hf O O O O Hf O O O Hf O O O O Hf O O O Zr Zr Zr O O O O Zr Zr Nb O O O O O O O Nb Zr O O O", "tags": "0111010000010110100011110101010100000000111101111010001110010101110110011122112221212211122212112211221222211112112111221212121112222212112211211111111111111111111111111", "positions_angstrom": [[0.079, 10.281, 7.538], [5.105, 3.505, 13.672], [7.657, 5.232, 10.234], [1.235, 3.537, 9.691], [1.404, 2.57, 7.335], [6.884, 3.388, 8.963], [5.028, 10.358, 6.903], [2.867, 2.865, 5.224], [10.083, 4.404, 7.558], [9.795, 4.608, 5.947], [2.537, 8.238, 8.307], [8.351, 3.851, 9.582], [1.362, 2.436, 5.713], [8.362, 7.963, 11.833], [4.798, 0.386, 10.975], [9.0, 10.304, 5.379], [8.001, 6.712, 9.622], [5.268, 10.115, 8.482], [1.043, 3.939, 8.134], [8.203, 4.44, 5.596], [8.772, 9.135, 9.176], [5.496, 6.554, 11.41], [8.412, 6.43, 14.134], [0.776, 9.198, 9.987], [4.459, 1.349, 6.599], [10.452, 0.065, 12.305], [0.972, 0.906, 5.323], [4.122, 8.399, 10.25], [0.024, 10.211, 5.901], [1.525, 2.887, 12.232], [4.045, 9.175, 6.37], [5.026, 1.998, 10.94], [6.815, 3.069, 7.379], [0.403, 8.743, 5.38], [2.076, 5.134, 7.74], [9.358, 0.05, 8.591], [3.682, 5.298, 7.962], [0.218, 3.483, 5.186], [10.279, 6.094, 5.497], [7.656, 1.917, 5.26], [4.107, 6.822, 10.67], [0.766, 7.869, 12.514], [0.95, 2.344, 14.814], [3.652, 2.781, 10.557], [0.621, 7.326, 6.12], [3.797, 5.728, 9.521], [5.522, 2.576, 12.39], [5.158, 9.618, 10.022], [6.585, 9.013, 10.428], [2.228, 7.192, 5.909], [0.491, 0.106, 10.762], [4.264, 2.882, 6.071], [7.805, 0.562, 6.125], [8.265, 0.832, 7.67], [1.41, 2.052, 16.378], [6.156, 2.2, 9.788], [6.23, 4.809, 9.454], [6.435, 10.212, 6.12], [4.238, 3.925, 7.328], [1.373, 6.612, 11.708], [4.31, 6.599, 7.208], [1.004, 6.702, 10.108], [3.308, 7.849, 6.918], [2.047, 2.585, 10.74], [1.09, 7.918, 9.009], [9.832, 0.875, 9.878], [7.058, 3.302, 5.808], [7.968, 8.212, 10.249], [2.98, 6.624, 11.812], [5.545, 3.432, 5.191], [0.199, 7.421, 7.704], [0.232, 2.228, 17.568], [7.093, 3.808, 19.807], [5.531, 0.173, 16.467], [4.261, 3.783, 22.288], [0.379, 3.786, 23.762], [5.861, 9.106, 19.762], [0.995, 6.052, 16.164], [5.676, 5.538, 21.805], [3.146, 5.533, 22.0], [2.82, 0.282, 23.811], [0.0, 0.073, 15.527], [6.924, 2.032, 23.388], [8.413, 3.911, 18.197], [8.398, 5.534, 22.0], [6.925, 9.032, 23.388], [2.038, 9.543, 18.566], [10.25, 0.319, 20.09], [2.319, 7.702, 16.685], [8.07, 7.282, 23.812], [5.63, 3.786, 23.76], [5.673, 2.036, 21.803], [3.271, 7.27, 18.458], [1.676, 9.031, 23.39], [4.461, 5.566, 18.241], [2.505, 1.721, 19.023], [1.675, 5.532, 23.391], [4.262, 7.284, 22.289], [8.901, 2.676, 13.499], [7.841, 3.648, 16.158], [1.675, 2.032, 23.388], [0.379, 0.286, 23.762], [4.563, 8.918, 18.183], [9.512, 3.783, 22.288], [9.511, 7.285, 22.288], [0.378, 7.288, 23.764], [0.424, 2.037, 21.805], [7.056, 7.459, 19.687], [9.722, 7.246, 20.11], [8.48, 7.272, 18.271], [6.915, 9.402, 15.422], [3.148, 9.032, 22.0], [1.946, 5.524, 17.996], [6.102, 1.971, 19.717], [8.07, 0.282, 23.811], [9.863, 5.653, 17.88], [5.894, 5.551, 19.674], [1.774, 3.909, 19.915], [2.82, 7.28, 23.813], [3.147, 2.035, 21.999], [9.759, 3.756, 19.872], [8.397, 9.034, 22.0], [0.534, 8.951, 19.748], [2.821, 3.782, 23.814], [7.307, 5.574, 18.091], [9.511, 0.284, 22.287], [4.497, 0.307, 20.064], [3.7, 0.337, 18.056], [7.028, 0.174, 19.784], [4.26, 0.284, 22.287], [5.628, 0.287, 23.761], [0.426, 5.538, 21.806], [8.397, 2.034, 21.998], [5.628, 7.286, 23.764], [0.606, 5.547, 19.619], [0.425, 9.036, 21.804], [4.593, 3.772, 20.152], [10.374, 4.714, 15.021], [6.926, 5.532, 23.39], [5.676, 9.036, 21.805], [10.081, 8.68, 17.988], [3.525, 3.77, 13.598], [8.071, 3.782, 23.813], [0.645, 2.103, 19.601], [0.815, 5.3, 12.503], [4.541, 7.264, 20.198], [7.819, 5.229, 11.833], [6.636, 6.625, 12.968], [3.251, 3.765, 18.495], [9.592, 7.947, 13.52], [0.085, 7.718, 15.431], [4.899, 2.145, 18.012], [2.271, 0.608, 16.538], [8.533, 9.552, 14.104], [9.63, 0.891, 13.969], [0.967, 9.275, 16.602], [6.467, 1.886, 16.378], [1.817, 0.99, 10.553], [5.399, 2.691, 15.07], [7.479, 2.077, 18.062], [7.544, 8.361, 16.924], [2.272, 5.503, 14.84], [7.693, 0.946, 15.369], [6.146, 4.778, 13.853], [1.602, 4.048, 13.78], [8.453, 4.343, 14.369], [1.788, 7.247, 19.851], [2.515, 3.202, 16.695], [6.083, 8.15, 14.196]]}, "structure_after_r2SCAN": {"cell_angstrom": [10.5, 10.5, 29.0], "elements": "O Si Si O O Si Si O O Si O O Si O O O O O Si O O O O O O O O O Si O O Si O O O Si Si O O O Si O O O Si O O Si O O Si Si Si O Si O O O O Si O O Si Si Si O Si Si O O O O O O Hf O Hf Hf O O O O Hf Hf O Hf O O O O O O Hf Hf O O Hf Hf O O Hf O O Hf Hf O O O O Hf Hf O O Hf O O Hf O O O O O Hf O O Hf O Hf O Hf O O O O Hf O O O Hf O O O O Hf O O O Zr Zr Zr O O O O Zr Zr Nb O O O O O O O Nb Zr O O O", "tags": "0111010000010110100011110101010100000000111101111010001110010101110110011122112221212211122212112211221222211112112111221212121112222212112211211111111111111111111111111", "positions_angstrom": [[0.079, 10.281, 7.538], [5.277, 3.64, 13.439], [7.814, 5.151, 10.24], [1.311, 3.51, 9.672], [1.404, 2.57, 7.335], [6.994, 3.319, 8.964], [5.028, 10.358, 6.903], [2.867, 2.865, 5.224], [10.083, 4.404, 7.558], [9.795, 4.608, 5.947], [2.537, 8.238, 8.307], [8.48, 3.779, 9.551], [1.362, 2.436, 5.713], [8.432, 7.99, 11.733], [4.925, 0.33, 11.006], [9.0, 10.304, 5.379], [8.095, 6.632, 9.59], [5.268, 10.115, 8.482], [1.043, 3.939, 8.134], [8.203, 4.44, 5.596], [8.781, 9.103, 9.087], [5.644, 6.558, 11.366], [8.597, 6.6, 14.02], [0.751, 9.128, 9.96], [4.459, 1.349, 6.599], [10.64, -0.044, 12.272], [0.972, 0.906, 5.323], [4.162, 8.356, 10.242], [0.024, 10.211, 5.901], [1.726, 2.776, 12.119], [4.045, 9.175, 6.37], [5.163, 1.938, 10.853], [6.815, 3.069, 7.379], [0.403, 8.743, 5.38], [2.076, 5.134, 7.74], [9.358, 0.05, 8.591], [3.682, 5.298, 7.962], [0.218, 3.483, 5.186], [10.279, 6.094, 5.497], [7.656, 1.917, 5.26], [4.231, 6.773, 10.645], [0.943, 7.798, 12.367], [1.112, 2.392, 14.566], [3.783, 2.667, 10.396], [0.621, 7.326, 6.12], [3.916, 5.67, 9.51], [5.715, 2.632, 12.228], [5.199, 9.575, 10.0], [6.617, 8.92, 10.338], [2.228, 7.192, 5.909], [0.567, 0.055, 10.697], [4.264, 2.882, 6.071], [7.805, 0.562, 6.125], [8.265, 0.832, 7.67], [1.682, 2.153, 16.087], [6.312, 2.067, 9.718], [6.342, 4.693, 9.592], [6.435, 10.212, 6.12], [4.238, 3.925, 7.328], [1.503, 6.524, 11.582], [4.31, 6.599, 7.208], [1.104, 6.622, 10.009], [3.308, 7.849, 6.918], [2.18, 2.5, 10.606], [1.109, 7.883, 8.977], [9.839, 0.821, 9.911], [7.058, 3.302, 5.808], [8.015, 8.159, 10.146], [3.1, 6.509, 11.762], [5.545, 3.432, 5.191], [0.199, 7.421, 7.704], [0.524, 2.418, 17.272], [7.503, 3.948, 19.417], [5.781, 0.373, 16.206], [4.691, 3.917, 21.889], [0.809, 3.92, 23.363], [6.291, 9.216, 19.321], [1.291, 6.186, 15.839], [6.106, 5.672, 21.406], [3.577, 5.667, 21.601], [3.251, 0.416, 23.411], [0.145, 0.261, 15.473], [7.355, 2.166, 22.989], [8.812, 4.032, 17.804], [8.828, 5.668, 21.601], [7.356, 9.166, 22.989], [2.414, 9.694, 18.168], [10.663, 0.448, 19.721], [2.658, 7.812, 16.314], [8.5, 7.416, 23.413], [6.06, 3.92, 23.361], [6.104, 2.17, 21.404], [3.667, 7.378, 18.044], [2.106, 9.165, 22.99], [4.863, 5.684, 17.828], [2.881, 1.867, 18.605], [2.105, 5.666, 22.991], [4.692, 7.418, 21.89], [9.204, 2.761, 13.182], [8.067, 3.765, 15.771], [2.105, 2.166, 22.989], [0.81, 0.42, 23.362], [4.923, 9.026, 17.788], [9.943, 3.917, 21.889], [9.942, 7.419, 21.889], [0.809, 7.422, 23.365], [0.855, 2.171, 21.405], [7.469, 7.544, 19.412], [10.13, 7.369, 19.74], [8.858, 7.406, 17.964], [7.128, 9.573, 15.272], [3.578, 9.166, 21.601], [2.339, 5.634, 17.614], [6.505, 2.1, 19.335], [8.501, 0.416, 23.412], [10.249, 5.78, 17.531], [6.29, 5.671, 19.276], [2.188, 4.041, 19.542], [3.25, 7.414, 23.414], [3.577, 2.169, 21.6], [10.159, 3.897, 19.518], [8.827, 9.168, 21.601], [0.948, 9.082, 19.36], [3.251, 3.916, 23.414], [7.709, 5.718, 17.707], [9.941, 0.418, 21.888], [4.906, 0.437, 19.639], [4.09, 0.461, 17.65], [7.425, 0.305, 19.423], [4.691, 0.418, 21.888], [6.059, 0.422, 23.362], [0.856, 5.672, 21.406], [8.828, 2.168, 21.599], [6.059, 7.42, 23.364], [1.017, 5.672, 19.24], [0.856, 9.17, 21.405], [4.988, 3.92, 19.764], [10.6, 4.8, 14.784], [7.356, 5.666, 22.99], [6.106, 9.17, 21.406], [10.463, 8.777, 17.647], [3.706, 3.871, 13.3], [8.501, 3.916, 23.413], [1.046, 2.246, 19.254], [0.886, 5.182, 12.264], [4.943, 7.389, 19.79], [8.095, 5.213, 11.835], [6.792, 6.8, 12.907], [3.629, 3.898, 18.083], [9.782, 8.088, 13.328], [0.363, 7.866, 15.147], [5.276, 2.352, 17.644], [2.59, 0.74, 16.162], [8.737, 9.653, 13.99], [9.827, 1.006, 13.833], [1.312, 9.414, 16.248], [6.759, 2.155, 16.061], [1.885, 0.92, 10.383], [5.536, 2.865, 14.857], [7.866, 2.206, 17.706], [7.763, 8.661, 16.878], [2.477, 5.622, 14.468], [7.866, 1.112, 15.004], [6.301, 4.91, 13.646], [1.789, 4.06, 13.556], [8.738, 4.489, 13.913], [2.194, 7.378, 19.449], [2.782, 3.334, 16.304], [6.23, 8.287, 14.118]]}, "run_times": ["melt and quench of 2 cells with the learned potential PET-MAD, 64 runs (169 atoms): 2,537 to 5,374 s each on 4 vCPUs (AMD EPYC, Intel Xeon).", "r²SCAN relaxation, 128 runs (169 atoms): 93 to 1,081 s each on 16 vCPUs (AMD EPYC, Intel Xeon).", "HSE06 single point, 4 runs (169 atoms): 486 to 819 s each on 16 vCPUs (AMD EPYC, Intel Xeon)."]}